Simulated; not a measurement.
{"series": "Capture at the levels of Ga_Al–v_Al in α-Al₂O₃", "what_changes": "the charge", "about": "These values are gathered from the members' own records, and the series may have further members that aren't given here. A pair of members is compared in the methods that have both. The methods disagree on it if two put it in opposite orders, each by more than any stated margin, and it's otherwise too close to tell if one is within that margin. Signs are counted likewise. A percentage is null where the mean size is within the margin. Agreement between methods doesn't show that they're right.", "quantities": [{"quantity": "the level above the valence band, in eV", "methods_and_checks": ["DFT, in supercells of 120 to 224 sites, with the screened hybrid HSE06, r²SCAN with 1/ε∞ of exact exchange (DD-r²SCAN), the middle-range hybrid HISS and plain r²SCAN. Each has its own band edges and its own curves, along the line between the two charges' minima. A small v is a vacancy. HSE06's levels passed their lab check, missing 55 measured ones, mostly in Si, Ge and GaN, by 0.13 eV on average (10% of the gap), while HISS's and r²SCAN's failed it. HSE06's differences within a host missed by 0.14 eV, nearly their own mean size, its only three in oxides were about 0.4 eV too shallow, and no gate oxide or silicon nitride was checked."], "members": [{"member": "(+3/+2)", "note": "Its own record has further notes. It's outside the gap in r²SCAN. The search for starts, in HSE06 or r²SCAN, met a state well under its own lowest Ga_Al–v_Al(+3), at this charge or another, in which the host had rearranged further or another defect had formed. That state wasn't taken as a start. The search for starts, in HSE06 or r²SCAN, met a state well under its own lowest Ga_Al–v_Al(+2), at this charge or another, in which the host had rearranged further or another defect had formed. That state wasn't taken as a start.", "HSE06": 0.12, "DD-r²SCAN": 1.15, "r²SCAN": -0.63}, {"member": "(+1/0)", "note": "Its own record has further notes.", "HSE06": 0.99, "DD-r²SCAN": 2.06, "HISS": 1.5, "r²SCAN": 0.34}, {"member": "(0/-1)", "note": "Its own record has further notes.", "HSE06": 1.5, "DD-r²SCAN": 2.59, "HISS": 2.05, "r²SCAN": 0.73}, {"member": "(-1/-2)", "note": "Its own record has further notes.", "HSE06": 1.62, "DD-r²SCAN": 2.72, "HISS": 2.17, "r²SCAN": 0.96}, {"member": "(-2/-3)", "HSE06": 1.88, "DD-r²SCAN": 2.96, "HISS": 2.41, "r²SCAN": 1.24}]}, {"quantity": "the mean of the two charges' relaxation energies, in eV", "methods_and_checks": ["DFT, in supercells of 120 to 224 sites, with the screened hybrid HSE06, r²SCAN with 1/ε∞ of exact exchange (DD-r²SCAN), the middle-range hybrid HISS and plain r²SCAN. Each has its own band edges and its own curves, along the line between the two charges' minima. A small v is a vacancy. These missed their lab check: 20 in HSE06, mostly in GaN, were too large by 0.17 eV on average (53% of their mean), as an offset and not a factor, though changes within a host were good to 28%."], "members": [{"member": "(+3/+2)", "note": "Its own record has further notes. HSE06's and r²SCAN's rest on an extended curve.", "HSE06": 1.06, "DD-r²SCAN": 1.48, "HISS": 1.49, "r²SCAN": 0.65}, {"member": "(+1/0)", "note": "Its own record has further notes. r²SCAN's rests on an extended curve. In HSE06 Ga_Al–v_Al(0) changes its electronic state on the way to the conduction band, probably as its remaining hole hops to the carrier's atom.", "HSE06": 1.12, "DD-r²SCAN": 1.57, "HISS": 1.57, "r²SCAN": 0.65}, {"member": "(0/-1)", "note": "Its own record has further notes. In HSE06, DD-r²SCAN and HISS Ga_Al–v_Al(-1) changes its electronic state on the way to the conduction band, probably as its remaining hole hops to the carrier's atom.", "DD-r²SCAN": 1.56, "HISS": 1.56, "r²SCAN": 0.67}, {"member": "(-1/-2)", "note": "Its own record has further notes. HSE06's rests on an extended curve."}, {"member": "(-2/-3)", "note": "HSE06's rests on an extended curve.", "HSE06": 1.36, "HISS": 1.64, "r²SCAN": 0.59}]}, {"quantity": "the classical barrier to capturing a hole, in eV, where the level is in the gap and the curves give one under 2.5", "methods_and_checks": ["DFT, in supercells of 120 to 224 sites, with the screened hybrid HSE06, r²SCAN with 1/ε∞ of exact exchange (DD-r²SCAN), the middle-range hybrid HISS and plain r²SCAN. Each has its own band edges and its own curves, along the line between the two charges' minima. A small v is a vacancy. These missed their lab check: half of 16 in HSE06 were 0.12 to 2.3 eV where the measured activation energy is under 0.09, so a high one doesn't show that the real capture is slow."], "members": [{"member": "(+3/+2)", "note": "Its own record has further notes.", "DD-r²SCAN": 0.03, "HISS": 0.15}, {"member": "(+1/0)", "note": "Its own record has further notes. HSE06's, DD-r²SCAN's and r²SCAN's rest on an extended curve.", "HSE06": 0.01, "DD-r²SCAN": 0.05, "HISS": 0.0, "r²SCAN": 0.04}, {"member": "(0/-1)", "note": "Its own record has further notes. HSE06's, DD-r²SCAN's, HISS's and r²SCAN's rest on an extended curve.", "HSE06": 0.01, "DD-r²SCAN": 0.18, "HISS": 0.04, "r²SCAN": 0.0}, {"member": "(-1/-2)", "note": "Its own record has further notes. HSE06's, DD-r²SCAN's, HISS's and r²SCAN's rest on an extended curve.", "HSE06": 0.01, "HISS": 0.07, "r²SCAN": 0.08}, {"member": "(-2/-3)", "note": "HSE06's, DD-r²SCAN's, HISS's and r²SCAN's rest on an extended curve."}]}]}